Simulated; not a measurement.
{"formula": "La6RuRh2Pd", "space_group": "R3", "property": "relaxed structure and formation energy", "method": {"name": "r²SCAN", "program": "dft", "known_error": "On alloys and other crystals with few anions or none in our tests, it missed measured formation enthalpies by 0.05 eV per atom and volumes by 1.5% on average. Its competing phases and elements may have used any of our builds. Put on one zero, their energies agreed within 0.13 meV per atom in nine of ten, but about one magnetic run in fifty ended in another state."}, "notes": ["A learned potential took the relaxation's first steps, and DFT finished it. No distortion of lower symmetry was looked for, except any that an order of spins or orbitals brings, so the crystal may be unstable against one.", "The hull is built from a list of measured and predicted phases of these elements, in the same method. Most of those were relaxed by a learned potential and then loosely by DFT, which in a few left the potential's cell as it was.", "In our tests the cohesive energies of 22 transition metals missed by 0.4 eV per atom on average, and a compound carries its elements' errors in proportion.", "The states at the Fermi level are averaged over about 0.1 eV.", "A label such as La1 counts that element's sites, in the structure's order.", "Our list of phases has no other structure of this formula, so none was compared."], "structure": {"cell": {"a": 7.194, "c": 19.91}, "sites": [["La", "9b", 0.0024, 0.3465, 0], ["La", "9b", -0.0002, 0.6575, 0.8285], ["Ru", "3a", 0, 0, 0.4186], ["Rh", "3a", 0, 0, 0.0745], ["Rh", "3a", 0, 0, 0.5789], ["Pd", "3a", 0, 0, 0.9182]], "relaxed_in": "r²SCAN", "before_relaxation": {"source": "a calculated one from the Alexandria database", "space_group": "R3", "cell": {"a": 7.209, "c": 19.935}, "sites": [["La", "9b", 0.0025, 0.3481, 0], ["La", "9b", 0.0016, 0.6601, 0.8287], ["Ru", "3a", 0, 0, 0.4179], ["Rh", "3a", 0, 0, 0.075], ["Rh", "3a", 0, 0, 0.5785], ["Pd", "3a", 0, 0, 0.9185]]}}, "values": {"formation_energy_eV_per_atom": -0.572, "energy_above_hull_meV_per_atom": 43, "cohesive_energy_eV_per_atom": 5.06, "band_gap_eV": 0.0, "states_at_fermi_level_per_eV_per_atom": 0.53, "unenhanced_sommerfeld_coefficient_mJ_per_K2_per_mol_of_atoms": 1.25, "density_g_per_cm3": 6.96, "volume_Å3_per_atom": 29.75, "magnetic_order": "none", "dimensions_of_bonding": 3, "is_polar": true, "nearest_neighbours_Å": {"La–Ru": 2.81, "La–Rh": 2.89, "La–Pd": 2.97}, "neighbours": {"La1": "1 Ru at 2.89 Å, 2 Rh at 2.89 and 2.94 Å, 1 Pd at 2.97 Å and 10 La at 3.99 to 4.22 Å", "La2": "1 Ru at 2.81 Å, 2 Rh at 2.89 and 2.94 Å, 1 Pd at 3.04 Å and 10 La at 3.99 to 4.22 Å", "Ru": "6 La (3 at 2.81 and 3 at 2.89 Å) and 1 Rh at 3.19 Å", "Rh1": "6 La (3 at 2.89 and 3 at 2.94 Å) and 1 Pd at 3.11 Å", "Rh2": "6 La (3 at 2.89 and 3 at 2.94 Å) and 1 Ru at 3.19 Å", "Pd": "6 La (3 at 2.97 and 3 at 3.04 Å) and 1 Rh at 3.11 Å"}, "lowest_mixture_of_other_formulas": [{"formula": "La5Rh3", "space_group": "P-1", "share_of_atoms": 0.4, "formation_energy_eV_per_atom": -0.67, "structure_is_from": "Alexandria"}, {"formula": "La2Ru", "space_group": "Pnma", "share_of_atoms": 0.3, "formation_energy_eV_per_atom": -0.319, "structure_is_from": "OQMD"}, {"formula": "La2RhPd", "space_group": "C2/m", "share_of_atoms": 0.2, "formation_energy_eV_per_atom": -0.835, "structure_is_by_analogy": true}, {"formula": "LaPd", "space_group": "Cmcm", "share_of_atoms": 0.1, "formation_energy_eV_per_atom": -0.844, "structure_is_from": "the Materials Project"}], "energy_above_that_mixture_meV_per_atom": 43}, "notes_on_the_results": {"notes": ["The formation energy is relative to double hcp La, hcp Ru, fcc Rh and fcc Pd (ferromagnetic in r²SCAN, unlike the real metal; the moments lower that metal by about 10 meV per Pd atom).", "No lower state came from starting with parallel spins."]}, "run_times": {"relaxation_and_ground_state": ["The learned potential PET-MAD, first guess at the structure, which DFT may not use (10 atoms): 13 s on 4 vCPUs (AMD EPYC).", "r²SCAN single point, 4 runs (10 atoms): from 19 s (5×5×5 k-mesh, light settings) to 66 s (50 k-points, spin-polarised) on 4 vCPUs (AMD EPYC), summing to 3.0 min.", "r²SCAN single point (10 atoms, 7×7×7 k-mesh): 18 s on 16 vCPUs (AMD EPYC).", "r²SCAN relaxation (10 atoms, 162 k-points, 5 steps): 17 s on 16 vCPUs (AMD EPYC).", "r²SCAN single point with band energies (10 atoms, 196 k-points, bands at 145 k-points): 32 s on 16 vCPUs (AMD EPYC).", "Together these used 31 vCPU-minutes."]}}